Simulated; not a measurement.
{"step": "SiCl3OH* → SiCl2OH* + Cl*", "face": "tetragonal WSi₂(112)", "about": "Part of a network of reactions for the thermal atomic layer deposition of WSi2 on itself. The slab was cut from the crystal at rev-vdW-DF2's lattice (a = 3.226, c = 7.858 Å), and is 8.4 Å thick, with its lowest 57% of atoms held and Si outermost. In rev-vdW-DF2 it had the lowest surface energy of 19 endings of 9 low-index faces that aren't polar, each in its smallest cell, at chemical potentials midway between those of the film's equilibria with its two neighbouring solids. In rev-vdW-DF2's tests of this slab with Cl, CO and an adatom, a finer k-mesh than the energies' moved an energy of adsorption by up to 0.005 eV (0.3%), a wider cell (where the site was the same) by 0.04 eV (2.4%), and more held layers by 0.09 eV (5.5%), where the percentages are of those energies' mean size. Its outer atoms shift off their symmetric places, in patterns that lie within 0.02 eV a cell of one another. The film is taken to be this form of the crystal, though it may grow in another, or be amorphous.", "method": "Plane-wave PAW DFT in our DFT code. rev-vdW-DF2 made the structures and vibrations, from starts that learned potentials proposed, and r²SCAN+rVV10, optB88-vdW and RPBE are single points on those structures. optB88-vdW is close kin to rev-vdW-DF2, so their agreement shows little, and RPBE has no dispersion, so it binds large fragments too weakly. A star marks what is adsorbed. Each fragment is alone in its cell on a clean face, where a film that grows is crowded and rough. Energies are electronic, with no zero-point energy unless they say so. The slab is W24Si60, with its lowest 48 atoms held, in a cell of 1.24 nm² by 27.5 Å, with a dipole correction. Its k-mesh is 2×2 shifted for structures and 3×3 for energies, which are extrapolated from a Gaussian smearing of 0.2 eV. Each energy had a search for lower electronic states. rev-vdW-DF2's also tested for a magnet, and the other methods have spin only where it found one. Wavenumbers are with the slab held still, so by the reduced mass the stretch of a bond to one of its atoms is too low, by up to about half where that atom is much the lighter. Reactants and products are each at their lowest found, and apart, from runs that aren't among those timed here. For a metal complex that any cycle doses, a whole silane, H2, O2, O3 and N2O, that is only among the forms in which it lands from the gas. Free molecules and solids were relaxed in rev-vdW-DF2 too, in cells and meshes of their own, and each method has one cutoff for them and the slab. Atoms count as bonded within 1.22 times the sum of their covalent radii plus 0.1 Å, and hollows of different stacking aren't told apart.", "search": "The learned potential PET-MAD began 18 scans and 40 guesses with the bonds half made, and refined the lowest, which it also tried at 24 other places. Another learned potential climbed from 32 copies of the lowest tops. DFT tried 3 of the lowest paths, and a lower one may exist. Moves between sites and conformers are taken to be faster than the step. One calculator jumped between all these structures, which is the likely cause of any warning on its trajectory's energy.", "known_errors": ["Against 15 barriers of small molecules on Ru, Rh, Ir and NiAl, derived from measurements (three are those of functionals that match molecular beams, one of them RPBE), the mean absolute error was 0.41 eV (46% of the mean size) in rev-vdW-DF2, 0.50 (55%) in r²SCAN+rVV10, 0.35 (39%) in optB88-vdW and 0.16 (18%) in RPBE. On average rev-vdW-DF2 put the 7 from the gas 0.56 eV (77%) too low, the 5 splittings on the surface 0.29 eV (31%) too low and the 3 recombinations 0.28 eV (22%) too high. In rev-vdW-DF2, 29 differences between them of over 0.2 eV (0.87 on average) were 58% off, and 86% had the right sign. So rev-vdW-DF2 missed our pass mark (0.2 eV and 25%, with differences under 50% off and 85% right in sign). RPBE met it. Trends between faces are barely tested. No measured case had a halogen, a precursor or a large ligand, or was on Mo or a silicide.", "A random 162 steps were searched again on PET-MAD alone, about three times as hard and from another seed. In rev-vdW-DF2 its top was over 0.1 eV lower (about 14% of a typical barrier) in 24, and that much higher in 11. Only 10 of the lower ones were converged saddles that lead to the products, and those were at most 0.5 eV lower.", "As a test of the program alone, VASP made r²SCAN+rVV10 single points on the same structures for 1099 steps of smaller fragments without spin. Its barriers differed from our DFT code's by a mean 0.004 eV (0.6% of their mean size), and by at most 0.03."], "outcome": "The top is a saddle that was converged on DFT's forces, with a negative curvature along its mode. DFT relaxations from its two sides gave the structures before and after it. Those could stop at 0.05 eV/Å, so either may be a shelf and no true minimum.", "top_above_the_reactants_eV": {"rev-vdW-DF2": 0.59, "r²SCAN+rVV10": 0.74, "optB88-vdW": 0.59, "RPBE": 0.79, "range": "0.20 eV, 30% of their mean size (0.15 eV without RPBE)"}, "top_above_the_free_molecule_eV": {"rev-vdW-DF2": 0.05, "r²SCAN+rVV10": 0.15, "optB88-vdW": -0.04, "RPBE": 0.91, "range": "0.95 eV, 330% of their mean size (0.19 eV without RPBE)", "signs": "differ"}, "reaction_energy_eV": {"rev-vdW-DF2": -1.33, "r²SCAN+rVV10": -1.44, "optB88-vdW": -1.23, "RPBE": -0.93, "range": "0.51 eV, 41% of their mean size (0.21 eV without RPBE)", "signs": "agree"}, "rates": {"about": "By transition-state theory, at kT/h over the highest in free energy of the top and the two sides, with no tunnelling, diffusion or count of equivalent paths. Where two fragments meet, a constant is per site, and is to be multiplied by both coverages. The adsorbate's atoms vibrate harmonically on a rigid slab, with imaginary modes and those under 50 cm⁻¹ raised to that, which understates the entropy of what is loosely bound.", "°C": [200, 300, 400], "forward": {"rev-vdW-DF2_zero_point_change_to_the_top_eV": -0.01, "rev-vdW-DF2_prefactor_over_the_top_at_300_°C_per_s": "8.1e+11", "log10_rate_constant_per_s": {"rev-vdW-DF2": [5.7, 6.8, 7.6], "r²SCAN+rVV10": [4.1, 5.5, 6.4], "optB88-vdW": [5.7, 6.8, 7.6], "RPBE": [3.6, 5.1, 6.1], "range": [2.1, 1.7, 1.5], "range_without_RPBE": [1.6, 1.3, 1.2]}}, "backward": {"rev-vdW-DF2_zero_point_change_to_the_top_eV": 0.01, "rev-vdW-DF2_prefactor_over_the_top_at_300_°C_per_s": "4.3e+12", "log10_rate_constant_per_s": {"rev-vdW-DF2": [-7.9, -4.3, -1.8], "r²SCAN+rVV10": [-10.7, -6.6, -3.7], "optB88-vdW": [-6.8, -3.4, -1.1], "RPBE": [-5.7, -2.5, -0.3], "range": [5.0, 4.1, 3.4], "range_without_RPBE": [3.9, 3.2, 2.6]}}, "from_the_gas": {"about": "Of an ideal gas that is trapped at every collision, and then either leaves or takes this step, on 15 sites a nm².", "collisions_per_site_and_s_at_10_Pa": [6600.0, 6000.0, 5500.0], "log10_chance_per_collision": {"rev-vdW-DF2": [-6.1, -5.8, -5.5], "r²SCAN+rVV10": [-7.1, -6.6, -6.2], "optB88-vdW": [-5.1, -5.0, -4.9], "RPBE": [-15.2, -13.3, -11.9], "range": [10.1, 8.3, 7.0], "range_without_RPBE": [2.0, 1.6, 1.3]}}}, "in_rev-vdW-DF2": {"apart": {"SiCl3OH*": "no bond to the slab", "Cl*": "Cl to 1 Si", "SiCl2OH*": "O to 1 Si; Si to 1 Si and 1 W"}, "along_the_path": {"before": {"eV_against_the_top_on_the_structures_mesh": -0.01, "parting_Si3–Cl5_Å": 2.14, "bonded": "Si to 1 Si"}, "top": {"eV_against_the_top_on_the_structures_mesh": 0.0, "parting_Si3–Cl5_Å": 2.24, "bonded": "Si to 1 Si"}, "after": {"eV_against_the_top_on_the_structures_mesh": -0.95, "parting_Si3–Cl5_Å": 3.8, "bonded": "Si to 1 Si; Cl to 1 Si"}}, "at_the_top": {"bonds_to_the_slab_Å": {"Si3–Si(s)": [2.49]}, "own_bonds_Å": {"O1–H2": 0.98, "O1–Si3": 1.68, "Si3–Cl4": 2.15, "Si3–Cl5": 2.24, "Si3–Cl6": 2.12}, "bader_charge_e": -0.44, "bader_charges_e": {"O1": -1.37, "H2": 0.57, "Si3": 2.52, "Cl4": -0.73, "Cl5": -0.68, "Cl6": -0.74}, "work_function_eV": {"clean": 4.63, "with_it": 5.55}, "largest_move_of_a_slab_atom_Å": 0.18, "wavenumbers_cm-1": "24i 22 34 37 84 98 149 166 206 237 267 332 424 440 502 785 928 3612", "structure_Å": "O1 0.00 0.00 2.61; H2 -0.32 0.22 3.50; Si3 1.21 -1.16 2.63; Cl4 1.06 -1.51 4.74; Cl5 1.14 -3.38 2.29; Cl6 3.25 -0.59 2.62; Si(s) 1.05 -0.93 0.15"}}, "notes": ["SiCl3OH* is taken as it lands from the gas, with no full bond from its Si to the slab. A form with one may be much lower, and may be the one in which it lands on another face.", "In RPBE the reactant lies above the free molecule at this structure, so that method's rates here mean little."], "run_times": ["a search for a fragment's poses with the learned potential PET-MAD (90 atoms): 833 s on 16 vCPUs (AMD EPYC).", "a search for a step's saddles with the learned potential PET-MAD (90 atoms): 1,080 s on 16 vCPUs (AMD EPYC).", "rev-vdW-DF2 search for a saddle and its ends in our DFT code, with the learned potential PET-MAD choosing the steps (90 atoms): 1,086 s on 16 vCPUs (AMD EPYC).", "rev-vdW-DF2 relaxation of a slab in our DFT code (84 atoms): 26 s on 16 vCPUs (AMD EPYC).", "rev-vdW-DF2 single point on a slab in our DFT code, with a search for lower electronic states, 3 runs (84 to 90 atoms): 15 to 298 s each on 16 vCPUs (AMD EPYC).", "r²SCAN+rVV10 single point on a slab in our DFT code, with a search for lower electronic states, 2 runs (84 to 90 atoms): 90 to 180 s each on 16 vCPUs (AMD EPYC).", "optB88-vdW single point on a slab in our DFT code, with a search for lower electronic states, 2 runs (84 to 90 atoms): 30 to 73 s each on 16 vCPUs (AMD EPYC).", "RPBE single point on a slab in our DFT code, with a search for lower electronic states, 2 runs (84 to 90 atoms): 39 to 73 s each on 16 vCPUs (AMD EPYC, Intel Xeon).", "searches for saddles and their ends with a learned potential, and not DFT (90 atoms): 36 s on one shared H100.", "rev-vdW-DF2 force constants of an adsorbate by finite differences in our DFT code (90 atoms): 720 s on 16 vCPUs (AMD EPYC)."]}